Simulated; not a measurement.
{"formula": "BaSi2O4(OH)2·2H2O", "space_group": "P2_1/c", "property": "spin–orbit splittings at the band edges", "method": {"name": "r²SCAN with spin–orbit coupling", "program": "dft", "known_error": "In our tests on 11 semiconductors with no atom heavier than tellurium, r²SCAN's split-off energies were typically 5% under the measured ones (in Carrier and Wei, arXiv:cond-mat/0403409), while its gaps are usually too narrow, and its spin splittings have had only one test against measurement (Sakano et al., arXiv:1205.3005)."}, "notes": ["The bands, and so the gap, were made self-consistent with spin–orbit coupling, with no atom moved.", "The crystal has an inversion, which with time reversal keeps every level twofold, so no band's spins are split.", "The remaining notes are on the crystal's structure and ground state.", "The gap in r²SCAN is typically 20 to 30% too narrow, by our tests."], "values": {"r²SCAN_gap_without_the_coupling_eV": 5.87, "r²SCAN_gap_with_the_coupling_eV": 5.87, "valence_top_at": "Γ", "conduction_bottom_at": "Γ", "valence_spin_splitting_meV": 0, "valence_spin_splitting_coefficient_α_eV_Å": 0, "conduction_spin_splitting_meV": 0, "conduction_spin_splitting_coefficient_α_eV_Å": 0}, "structure": {"cell": {"a": 7.859, "b": 10.577, "c": 8.447, "beta": 94.83}, "sites": [["Ba", "4e", 0.2042, 0.1487, 0.1237], ["H", "4e", 0.0036, 0.6113, 0.0464], ["H", "4e", 0.0677, 0.6383, 0.726], ["H", "4e", 0.1142, 0.0833, 0.8024], ["H", "4e", 0.1681, 0.0379, 0.4949], ["H", "4e", 0.182, 0.6705, 0.2367], ["H", "4e", 0.415, 0.5672, 0.1593], ["Si", "4e", 0.299, 0.7451, 0.9683], ["Si", "4e", 0.4904, 0.1165, 0.7735], ["O", "4e", 0.0053, 0.5697, 0.671], ["O", "4e", 0.1212, 0.1194, 0.4577], ["O", "4e", 0.1441, 0.7098, 0.3374], ["O", "4e", 0.2341, 0.6286, 0.0684], ["O", "4e", 0.306, 0.1508, 0.8214], ["O", "4e", 0.3564, 0.634, 0.5827], ["O", "4e", 0.4659, 0.7107, 0.8731], ["O", "4e", 0.4827, 0.0302, 0.2807]], "relaxed_in": "r²SCAN", "starting_structure": "a measured one from the Crystallography Open Database"}, "ground_state": {"method": "r²SCAN", "program": "dft", "energy_above_hull_meV_per_atom": 0, "magnetic_order": "none"}, "notes_on_the_results": {"notes": ["Without the coupling, neither edge is a threefold level that lies clear of the other bands, so no split-off energy is given."]}, "run_times": {"this_property": ["r²SCAN+SOC single point with band energies (68 atoms, 16 k-points, with a search for the band edges over many further k-points): 42 s on 16 vCPUs (AMD EPYC)."]}}